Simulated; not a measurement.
{"formula": "AuIn5", "space_group": "C2/m", "property": "Bader charges", "method": {"name": "r²SCAN, with Bader's analysis of the density", "program": "our DFT code", "known_error": "In our tests on over 100 crystals, our DFT code's and VASP's mean charges of an element differed by 0.01 e in the median, and by about 0.3 e at most, in perchlorates, where our DFT code's match a calculation with all the electrons."}, "notes": ["Sites are numbered by element in the order of the structure's list, and are given only where an element's atoms differ by 0.05 e or more.", "A Bader charge is not an oxidation state: in a salt it's usually smaller, and in an alloy it also counts how the atoms share the space.", "Our own script averages the atoms' charges, and gives any maximum of the density on a bond between two like atoms of a non-metal or metalloid to those atoms.", "Electrons between the atoms, as in an electride, count as an atom's unless the density has a maximum there.", "The values leave out spin–orbit coupling."], "caution": "The crystal's structure or ground state is in some doubt; see the notes after the results.", "values": {"mean_charges_e": {"Au": -0.88, "In": 0.18}, "charges_of_unlike_sites_e": {"In1": -0.03, "In2": 0.24, "In3": 0.21}, "mean_basin_volumes_Å3": {"Au": 24.6, "In": 25.2}}, "structure": {"cell": {"a": 13.646, "b": 3.239, "c": 9.5, "beta": 134.11}, "sites": [["Au", "2a", 0, 0, 0], ["In", "2c", 0, 0, 0.5], ["In", "4i", 0.2823, 0, 0.6697], ["In", "4i", 0.3881, 0, 0.1224]], "relaxed_in": "r²SCAN", "starting_structure": "a calculated one from the Alexandria database"}, "ground_state": {"method": "r²SCAN", "program": "our DFT code", "energy_above_hull_meV_per_atom": 81, "magnetic_order": "none"}, "notes_on_the_results": {"notes": ["The remaining notes are on the crystal's structure and ground state.", "The crystal's relaxation moved far from the starting structure."]}, "run_times": {"this_property": ["Our DFT code, r²SCAN single point with Bader charges (6 atoms, 600 k-points): 30 s on 4 vCPUs (AMD EPYC)."]}}